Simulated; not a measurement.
{"series": "Guests making the same hops into vacancies of amorphous WSi₂: hop 4, between sites of W", "what_changes": "the guest", "about": "These values are gathered from the members' own records, and the series may have further members that aren't given here. A pair of members is compared in the methods that have both. The methods disagree on it if two put it in opposite orders, each by more than any stated margin, and it's otherwise too close to tell if one is within that margin. Signs are counted likewise. A percentage is null where the mean size is within the margin. Agreement between methods doesn't show that they're right.", "quantities": [{"quantity": "the energy of putting the guest on that site, against both elements, in eV", "methods_and_checks": ["Plane-wave PAW DFT, on paths that a learned potential proposed, in cells of 100 to 120 atoms that learned potentials quenched. The other methods are single points on them, and PBEsol's and RPBE's are scaled to their own volumes. This sort of host hasn't been checked. In metallic glasses, changes between guests in the main method's mean activation over the host's own atom missed those in measured activation energies of diffusion by 105% of their size. Sites differ, and one guest's barriers in one host scatter by a median 60% of their mean."], "members": [{"member": "Li", "r²SCAN": 1.06, "PBEsol": 1.14}, {"member": "Be", "r²SCAN": 1.97, "PBEsol": 2.01, "RPBE": 1.81}, {"member": "B", "r²SCAN": 2.61, "PBEsol": 2.53, "RPBE": 2.42}, {"member": "Na", "r²SCAN": 2.39, "PBEsol": 2.56, "RPBE": 2.43}, {"member": "Mg", "r²SCAN": 1.65, "PBEsol": 1.65, "RPBE": 1.48}, {"member": "Al", "r²SCAN": 1.76, "PBEsol": 1.61, "RPBE": 1.48}, {"member": "Si", "PBEsol": 2.32, "RPBE": 2.3}, {"member": "P", "r²SCAN": 2.02, "PBEsol": 1.71, "RPBE": 1.78}, {"member": "K", "r²SCAN": 4.21, "PBEsol": 4.05, "RPBE": 4.25}, {"member": "Ti", "r²SCAN": -0.6, "PBEsol": -0.65, "RPBE": -0.6}, {"member": "V", "r²SCAN": -0.63, "PBEsol": -0.6, "RPBE": -0.59}, {"member": "Cr"}, {"member": "Fe"}, {"member": "Co"}, {"member": "Ni"}, {"member": "Cu", "r²SCAN": 1.34, "PBEsol": 1.4, "RPBE": 1.28}, {"member": "Zn", "note": "With no vacancy beside it, the guest slid 1.2 Å off the site.", "PBEsol": 1.87, "RPBE": 1.76}, {"member": "Ga", "note": "With no vacancy beside it, the guest slid 1.5 Å off the site.", "r²SCAN": 1.91, "PBEsol": 1.73, "RPBE": 1.72}, {"member": "Ge", "note": "With no vacancy beside it, the guest slid 1.9 Å off the site.", "r²SCAN": 2.14, "PBEsol": 1.87, "RPBE": 1.94}, {"member": "Y", "r²SCAN": 0.4, "PBEsol": 0.27, "RPBE": 0.3}, {"member": "Zr", "r²SCAN": -0.07, "PBEsol": -0.16, "RPBE": -0.14}, {"member": "Nb", "r²SCAN": -0.37, "PBEsol": -0.38, "RPBE": -0.4}, {"member": "Mo", "r²SCAN": -0.51, "PBEsol": -0.5, "RPBE": -0.5}, {"member": "Ru", "r²SCAN": -1.14, "PBEsol": -0.94, "RPBE": -0.99}, {"member": "Rh", "r²SCAN": -1.13, "PBEsol": -0.98, "RPBE": -1.01}, {"member": "Pd", "r²SCAN": 0.03, "PBEsol": 0.0, "RPBE": 0.02}, {"member": "Ag", "r²SCAN": 2.34, "PBEsol": 2.16, "RPBE": 2.18}, {"member": "In", "note": "With no vacancy beside it, the guest slid 1.2 Å off the site.", "r²SCAN": 2.85, "PBEsol": 2.67, "RPBE": 2.71}, {"member": "Sn", "note": "With no vacancy beside it, the guest slid 1.7 Å off the site.", "r²SCAN": 2.94, "PBEsol": 2.71, "RPBE": 2.74}, {"member": "Sb", "r²SCAN": 3.79, "PBEsol": 3.26, "RPBE": 3.31}, {"member": "La", "r²SCAN": 1.67, "PBEsol": 1.48, "RPBE": 1.44}, {"member": "Hf", "r²SCAN": 0.13, "PBEsol": -0.01, "RPBE": 0.04}, {"member": "Ta", "r²SCAN": -0.15, "PBEsol": -0.15, "RPBE": -0.16}, {"member": "Re", "r²SCAN": -0.51, "PBEsol": -0.35, "RPBE": -0.38}, {"member": "Ir", "r²SCAN": -0.98, "PBEsol": -0.74}, {"member": "Pt", "r²SCAN": -0.37, "PBEsol": -0.25, "RPBE": -0.29}, {"member": "Au", "r²SCAN": 1.82, "PBEsol": 1.71, "RPBE": 1.71}, {"member": "Bi", "note": "With no vacancy beside it, the guest slid 1.5 Å off the site.", "r²SCAN": 4.15, "PBEsol": 3.63, "RPBE": 3.75}]}, {"quantity": "the guest's binding to the vacancy, positive where they attract, in eV", "methods_and_checks": ["Plane-wave PAW DFT, on paths that a learned potential proposed, in cells of 100 to 120 atoms that learned potentials quenched. The other methods are single points on them, and PBEsol's and RPBE's are scaled to their own volumes. This sort of host hasn't been checked. In metallic glasses, changes between guests in the main method's mean activation over the host's own atom missed those in measured activation energies of diffusion by 105% of their size. Sites differ, and one guest's barriers in one host scatter by a median 60% of their mean."], "members": [{"member": "Li", "r²SCAN": 0.72, "PBEsol": 0.6, "RPBE": 0.6}, {"member": "Be", "note": "The guest's places with and without the vacancy are 1.6 Å apart, so the difference between two sites might count as binding."}, {"member": "B", "note": "The guest's places with and without the vacancy are 1.2 Å apart, so the difference between two sites might count as binding."}, {"member": "Na", "note": "The guest's places with and without the vacancy are 1.4 Å apart, so the difference between two sites might count as binding."}, {"member": "Mg", "r²SCAN": 0.71, "PBEsol": 0.54, "RPBE": 0.55}, {"member": "Al", "r²SCAN": 0.49, "PBEsol": 0.33, "RPBE": 0.38}, {"member": "Si", "note": "The guest's places with and without the vacancy are 1.7 Å apart, so the difference between two sites might count as binding."}, {"member": "P", "note": "The guest's places with and without the vacancy are 1.3 Å apart, so the difference between two sites might count as binding."}, {"member": "K", "note": "The guest's places with and without the vacancy are 1.1 Å apart, so the difference between two sites might count as binding."}, {"member": "Ti", "r²SCAN": 0.07, "PBEsol": 0.07, "RPBE": 0.07}, {"member": "V", "r²SCAN": -0.06, "PBEsol": -0.05, "RPBE": -0.05}, {"member": "Cr"}, {"member": "Fe"}, {"member": "Co"}, {"member": "Ni"}, {"member": "Cu", "r²SCAN": 0.5, "PBEsol": 0.45, "RPBE": 0.47}, {"member": "Zn", "note": "The guest's places with and without the vacancy are 1.6 Å apart, so the difference between two sites might count as binding."}, {"member": "Ga", "note": "The guest's places with and without the vacancy are 1.9 Å apart, so the difference between two sites would count as binding."}, {"member": "Ge", "note": "The guest's places with and without the vacancy are 2.3 Å apart, so the difference between two sites would count as binding."}, {"member": "Y", "note": "The guest's places with and without the vacancy are 1.3 Å apart, so the difference between two sites might count as binding."}, {"member": "Zr", "note": "The vacancy didn't stay open beside this guest."}, {"member": "Nb", "r²SCAN": 0.02, "PBEsol": 0.02, "RPBE": 0.02}, {"member": "Mo", "r²SCAN": -0.01, "PBEsol": -0.02, "RPBE": -0.02}, {"member": "Ru", "r²SCAN": 0.25, "PBEsol": 0.24, "RPBE": 0.23}, {"member": "Rh", "r²SCAN": 0.4, "PBEsol": 0.36, "RPBE": 0.35}, {"member": "Pd", "r²SCAN": 0.49, "PBEsol": 0.43, "RPBE": 0.43}, {"member": "Ag", "r²SCAN": 0.69, "PBEsol": 0.63, "RPBE": 0.65}, {"member": "In", "note": "Beside the vacancy the guest led to an arrangement that is lower for the host's own atom too, and that gain would count as binding."}, {"member": "Sn", "note": "Beside the vacancy the guest led to an arrangement that is lower for the host's own atom too, and that gain would count as binding."}, {"member": "Sb", "note": "Its record lists a doubt.", "r²SCAN": 1.63, "PBEsol": 1.41, "RPBE": 1.42}, {"member": "La", "note": "Its record lists a doubt.", "r²SCAN": 1.51, "PBEsol": 1.27, "RPBE": 1.25}, {"member": "Hf", "note": "The vacancy didn't stay open beside this guest."}, {"member": "Ta", "r²SCAN": 0.0, "PBEsol": 0.01, "RPBE": 0.02}, {"member": "Re", "r²SCAN": 0.13, "PBEsol": 0.12, "RPBE": 0.12}, {"member": "Ir", "r²SCAN": 0.45, "PBEsol": 0.42, "RPBE": 0.41}, {"member": "Pt", "r²SCAN": 0.58, "PBEsol": 0.52, "RPBE": 0.53}, {"member": "Au", "r²SCAN": 0.63, "PBEsol": 0.55, "RPBE": 0.59}, {"member": "Bi", "note": "Its record lists a doubt.", "r²SCAN": 1.32, "PBEsol": 1.19, "RPBE": 1.23}]}, {"quantity": "the hop's barrier, in eV", "methods_and_checks": ["Plane-wave PAW DFT, on paths that a learned potential proposed, in cells of 100 to 120 atoms that learned potentials quenched. The other methods are single points on them, and PBEsol's and RPBE's are scaled to their own volumes. This sort of host hasn't been checked. In metallic glasses, changes between guests in the main method's mean activation over the host's own atom missed those in measured activation energies of diffusion by 105% of their size. Sites differ, and one guest's barriers in one host scatter by a median 60% of their mean."], "members": [{"member": "Li", "r²SCAN": 0.51, "PBEsol": 0.48, "RPBE": 0.48}, {"member": "Be", "note": "Its record lists a doubt.", "r²SCAN": 0.78, "PBEsol": 0.79, "RPBE": 0.77}, {"member": "B", "note": "Its record lists a doubt.", "r²SCAN": 0.39, "PBEsol": 0.44, "RPBE": 0.38}, {"member": "Na", "note": "Its record lists a doubt.", "r²SCAN": 1.16, "PBEsol": 0.94, "RPBE": 0.93}, {"member": "Mg", "r²SCAN": 0.79, "PBEsol": 0.68, "RPBE": 0.71}, {"member": "Al", "r²SCAN": 0.8, "PBEsol": 0.67, "RPBE": 0.68}, {"member": "Si", "note": "Its record lists a doubt.", "r²SCAN": 1.38, "PBEsol": 1.28, "RPBE": 1.25}, {"member": "P", "note": "Its record lists a doubt.", "PBEsol": 0.8}, {"member": "K", "note": "From both sites the guest relaxed to within 1 Å of one place, so it makes no hop between them."}, {"member": "Ti", "r²SCAN": 1.36, "PBEsol": 1.46, "RPBE": 1.34}, {"member": "V", "r²SCAN": 1.72, "PBEsol": 1.89, "RPBE": 1.74}, {"member": "Cr"}, {"member": "Fe"}, {"member": "Co"}, {"member": "Ni"}, {"member": "Cu", "r²SCAN": 0.73, "PBEsol": 0.72, "RPBE": 0.67}, {"member": "Zn", "note": "Its record lists a doubt.", "PBEsol": 0.71, "RPBE": 0.67}, {"member": "Ga", "note": "Its record lists a doubt.", "r²SCAN": 0.52, "PBEsol": 0.41, "RPBE": 0.4}, {"member": "Ge", "note": "Its record lists a doubt.", "r²SCAN": 0.87, "PBEsol": 0.57, "RPBE": 0.64}, {"member": "Y", "note": "Its record lists a doubt.", "r²SCAN": 1.34, "PBEsol": 1.23, "RPBE": 1.08}, {"member": "Zr", "note": "Beside this guest, a host atom (Si) moved into the vacancy, so the guest doesn't make this hop."}, {"member": "Nb", "r²SCAN": 1.86, "PBEsol": 1.89, "RPBE": 1.82}, {"member": "Mo", "r²SCAN": 2.26, "PBEsol": 2.23, "RPBE": 2.14}, {"member": "Ru", "r²SCAN": 2.05, "PBEsol": 1.96, "RPBE": 1.78}, {"member": "Rh", "r²SCAN": 1.77, "PBEsol": 1.72, "RPBE": 1.57}, {"member": "Pd", "r²SCAN": 1.25, "PBEsol": 1.23, "RPBE": 1.12}, {"member": "Ag", "r²SCAN": 0.91, "PBEsol": 0.88, "RPBE": 0.79}, {"member": "In", "note": "Its record lists a doubt.", "r²SCAN": 1.18, "PBEsol": 1.19, "RPBE": 1.14}, {"member": "Sn", "note": "Its record lists a doubt.", "r²SCAN": 1.17, "PBEsol": 1.06, "RPBE": 0.99}, {"member": "Sb", "note": "Its record lists a doubt.", "r²SCAN": 1.35, "PBEsol": 1.21, "RPBE": 1.15}, {"member": "La", "note": "Its record lists a doubt.", "r²SCAN": 1.35, "PBEsol": 1.01, "RPBE": 0.99}, {"member": "Hf", "note": "Beside this guest, a host atom (Si) moved into the vacancy, so the guest doesn't make this hop."}, {"member": "Ta", "r²SCAN": 2.04, "PBEsol": 2.05}, {"member": "W", "r²SCAN": 2.56, "PBEsol": 2.48, "RPBE": 2.4}, {"member": "Re", "r²SCAN": 2.44, "PBEsol": 2.33, "RPBE": 2.23}, {"member": "Ir", "r²SCAN": 2.05, "PBEsol": 2.0, "RPBE": 1.84}, {"member": "Pt", "r²SCAN": 1.61, "PBEsol": 1.61, "RPBE": 1.44}, {"member": "Au", "r²SCAN": 1.34, "PBEsol": 1.17, "RPBE": 1.1}, {"member": "Bi", "note": "Its record lists a doubt.", "r²SCAN": 0.92, "PBEsol": 1.04, "RPBE": 0.89}]}, {"quantity": "the energy of forming the vacancy beside the guest and making the hop, over that for the host's own atom, in eV", "methods_and_checks": ["Plane-wave PAW DFT, on paths that a learned potential proposed, in cells of 100 to 120 atoms that learned potentials quenched. The other methods are single points on them, and PBEsol's and RPBE's are scaled to their own volumes. This sort of host hasn't been checked. In metallic glasses, changes between guests in the main method's mean activation over the host's own atom missed those in measured activation energies of diffusion by 105% of their size. Sites differ, and one guest's barriers in one host scatter by a median 60% of their mean."], "members": [{"member": "Li", "r²SCAN": -2.77, "PBEsol": -2.6, "RPBE": -2.52}, {"member": "Be", "note": "The guest's places with and without the vacancy are 1.6 Å apart, so the difference between two sites might count as binding."}, {"member": "B", "note": "The guest's places with and without the vacancy are 1.2 Å apart, so the difference between two sites might count as binding."}, {"member": "Na", "note": "The guest's places with and without the vacancy are 1.4 Å apart, so the difference between two sites might count as binding."}, {"member": "Mg", "r²SCAN": -2.48, "PBEsol": -2.34, "RPBE": -2.24}, {"member": "Al", "r²SCAN": -2.25, "PBEsol": -2.14, "RPBE": -2.1}, {"member": "Si", "note": "The guest's places with and without the vacancy are 1.7 Å apart, so the difference between two sites might count as binding."}, {"member": "P", "note": "The guest's places with and without the vacancy are 1.3 Å apart, so the difference between two sites might count as binding."}, {"member": "K", "note": "From both sites the guest relaxed to within 1 Å of one place, so it makes no hop between them."}, {"member": "Ti", "r²SCAN": -1.27, "PBEsol": -1.09, "RPBE": -1.12}, {"member": "V", "r²SCAN": -0.78, "PBEsol": -0.54, "RPBE": -0.6}, {"member": "Cr"}, {"member": "Fe"}, {"member": "Co"}, {"member": "Ni"}, {"member": "Cu", "r²SCAN": -2.33, "PBEsol": -2.2, "RPBE": -2.19}, {"member": "Zn", "note": "The guest's places with and without the vacancy are 1.6 Å apart, so the difference between two sites might count as binding."}, {"member": "Ga", "note": "The guest's places with and without the vacancy are 1.9 Å apart, so the difference between two sites would count as binding."}, {"member": "Ge", "note": "The guest's places with and without the vacancy are 2.3 Å apart, so the difference between two sites would count as binding."}, {"member": "Y", "note": "The guest's places with and without the vacancy are 1.3 Å apart, so the difference between two sites might count as binding."}, {"member": "Zr", "note": "Beside this guest, a host atom (Si) moved into the vacancy, so the guest doesn't make this hop."}, {"member": "Nb", "r²SCAN": -0.72, "PBEsol": -0.6, "RPBE": -0.6}, {"member": "Mo", "r²SCAN": -0.29, "PBEsol": -0.24, "RPBE": -0.24}, {"member": "Ru", "r²SCAN": -0.76, "PBEsol": -0.76, "RPBE": -0.84}, {"member": "Rh", "r²SCAN": -1.19, "PBEsol": -1.12, "RPBE": -1.18}, {"member": "Pd", "r²SCAN": -1.79, "PBEsol": -1.68, "RPBE": -1.71}, {"member": "Ag", "r²SCAN": -2.34, "PBEsol": -2.22, "RPBE": -2.26}, {"member": "In", "note": "Beside the vacancy the guest led to an arrangement that is lower for the host's own atom too, and that gain would count as binding."}, {"member": "Sn", "note": "Beside the vacancy the guest led to an arrangement that is lower for the host's own atom too, and that gain would count as binding."}, {"member": "Sb", "note": "Its record lists a doubt.", "r²SCAN": -2.83, "PBEsol": -2.68, "RPBE": -2.67}, {"member": "La", "note": "Its record lists a doubt.", "r²SCAN": -2.72, "PBEsol": -2.74, "RPBE": -2.67}, {"member": "Hf", "note": "Beside this guest, a host atom (Si) moved into the vacancy, so the guest doesn't make this hop."}, {"member": "Ta", "r²SCAN": -0.52, "PBEsol": -0.45, "RPBE": -0.44}, {"member": "Re", "r²SCAN": -0.24, "PBEsol": -0.27, "RPBE": -0.28}, {"member": "Ir", "r²SCAN": -0.96, "PBEsol": -0.89, "RPBE": -0.98}, {"member": "Pt", "r²SCAN": -1.53, "PBEsol": -1.39, "RPBE": -1.49}, {"member": "Au", "r²SCAN": -1.85, "PBEsol": -1.86, "RPBE": -1.88}, {"member": "Bi", "note": "Its record lists a doubt.", "r²SCAN": -2.96, "PBEsol": -2.63, "RPBE": -2.75}]}]}